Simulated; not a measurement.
{"material": "amorphous SiO₂/largely crystalline HfO₂ with an oxide layer of 50% Hg and 50% Yb", "family": "dipole layers between amorphous silica and largely crystalline hafnia", "design": {"dopant": "Yb", "codopant": "Hg", "share": 50}, "added_cations_1e14_per_cm2": {"Hg": 3.63, "Yb": 3.63}, "method": "Learned potentials made this structure. NEP89 quenched the two films, and PET-MAD relaxed them, and then, with every mass set to 25 u, melted the middle of the stack at 5000 K, held it at 3200 K for 4.5 ps, cooled it to 1400 K in 9 ps and then to 100 K, and relaxed it. r²SCAN in VASP at 420 eV (PAW, Γ point, dipole correction) then relaxed it for up to 12 steps, towards 0.12 eV/Å. Atoms tagged 0 stayed where the potentials put them, and those tagged 2 moved as one body. A threshold shift is the vacuum step of a blank, which is the same stack with a layer of HfO₂, less this stack's. The learned potential is poor for open 4f shells, so it melted Lu in place of Yb, and only the DFT relaxation tells the two apart. There Yb is trivalent, with its 4f electrons held in the core, so their levels are left out of the gap. Our DFT code has no PAW file of Eu, Gd or Yb with 4f in the core, so VASP calculated these cells. The undoped ones are our DFT code's.", "check_against_measurements": "This method missed its check: for six elements, differences between mean shifts were 0.32 V off, where 0.25 was allowed and predicting no change gives 0.44. That supports a large change's direction, and not its size. The other quantities are unchecked. No measured shift was compared for Hg. No measured shift was compared for Yb.", "limits": "There is no silicon channel, gate metal or fixed charge, and the layer was put at the interface by hand. The potentials have no explicit long-range electrostatics. PET-MAD's energies favour large dipoles more than r²SCAN's do, so it probably exaggerates differences between layers. The slab's free faces can set its gap. The melt's height is fixed by an assumed volume for each oxide, which the added thickness mostly repeats.", "note": "This is one small glass. Its step scatters from glass to glass by 0.6 to 1.2 V, depending on the layer, so only the mean of many is a prediction. A state's shares are of its weight inside VASP's PAW spheres, and another division would give other shares.", "zero_of_the_shifts": "The blank only adds HfO₂ to HfO₂, which should shift nothing, yet its vacuum step lies 0.26 ± 0.05 V from that of the stack with no layer, for an unknown cause. So the zero of these shifts is unsure by about that much, and those from the blank were mostly more negative than the measured ones.", "r2SCAN": {"vacuum_step_hafnia_less_silica_eV": -0.257, "slab_gap_eV": 1.462, "highest_filled_state_shares": {"O": 0.9, "Si": 0.0, "Hf": 0.05, "Hg": 0.0, "Yb": 0.04}, "lowest_empty_state_shares": {"O": 0.42, "Si": 0.02, "Hf": 0.01, "Hg": 0.53, "Yb": 0.01}, "threshold_shift_V": -1.125, "largest_force_left_eV_per_angstrom": 1.404, "dopants": {"Hg": {"effective_coordination_number": 2.84, "oxygen_bond_angstrom": 2.177, "share_of_its_oxygens_on_Si": 0.67, "share_of_its_oxygens_on_Hf": 0.33}, "Yb": {"effective_coordination_number": 5.25, "oxygen_bond_angstrom": 2.214, "share_of_its_oxygens_on_Si": 0.33, "share_of_its_oxygens_on_Hf": 0.62}}, "Si_O_Si_bridges": 41, "oxygens_on_one_Si": 14, "O_O_bonds": 0}, "structure_from_the_learned_potentials": {"cell_angstrom": [10.5, 10.5, 29.0], "elements": "O O O O O O O O Si O Si O O O Si O Si O O Si O Si O O Si Si Si O O O Si O O O Si O Si O O O Si O O O O O O O O Si Si Si Si O Si O O O O Si O O Si O Si O Si O O O Si Si Hf O O Hf Hf O O O O Hf O O O O O Hf O Hf O O O O Hf O O Hf O Hf O Hf O O O O O O Hf O O O O Hf Hf Hf O Hf O O Hf O O O Hf O Hf O O O Hf Hf O O Hf O Hf O O O Hf O Hf O O O O Hg O Yb Hg O O O Yb O Hg Yb O Yb O Hg", "tags": "001010101101101100101000000111100101010101101000101000101111001110101011212122221212212111121121211212122211222212112122112122122122112111121211111111111111111111", "positions_angstrom": [[5.346, 7.885, 5.564], [6.791, 5.822, 5.965], [8.041, 0.323, 12.968], [0.037, 2.566, 6.78], [0.15, 7.498, 16.125], [3.437, 4.273, 8.199], [0.788, 6.223, 13.818], [1.665, 0.792, 5.812], [2.963, 9.173, 10.978], [6.273, 2.46, 9.519], [1.586, 2.216, 6.574], [7.733, 4.49, 10.286], [6.758, 10.427, 10.481], [2.336, 8.826, 7.311], [7.246, 1.159, 9.478], [1.492, 3.343, 9.717], [7.77, 0.373, 6.413], [4.191, 5.452, 5.941], [6.617, 3.314, 12.179], [1.474, 7.513, 7.787], [5.325, 4.897, 10.449], [8.383, 5.905, 6.234], [7.542, 0.557, 8.008], [5.347, 9.317, 7.761], [9.937, 8.491, 6.024], [5.214, 8.133, 8.875], [2.143, 9.734, 5.95], [1.609, 5.262, 11.328], [4.66, 5.889, 12.63], [3.859, 8.761, 9.663], [8.155, 0.149, 11.394], [5.153, 6.782, 7.96], [8.458, 3.424, 8.1], [1.976, 2.511, 12.102], [2.932, 2.97, 9.014], [3.394, 0.149, 11.559], [5.375, 6.476, 6.363], [7.158, 6.134, 12.238], [8.534, 5.994, 7.859], [1.353, 9.374, 10.671], [9.028, 3.075, 6.602], [9.05, 5.53, 15.048], [10.029, 5.228, 9.566], [8.937, 9.77, 6.114], [10.35, 7.229, 11.231], [9.098, 7.178, 5.488], [3.725, 9.862, 5.508], [1.899, 6.135, 7.007], [9.245, 9.53, 11.04], [8.52, 4.809, 8.97], [5.778, 6.214, 11.413], [2.922, 4.879, 6.768], [5.168, 9.394, 6.132], [10.449, 7.977, 7.479], [8.651, 3.934, 15.489], [0.84, 8.941, 5.245], [5.887, 7.458, 10.267], [0.274, 8.888, 13.132], [8.545, 1.468, 10.44], [1.091, 3.625, 11.26], [6.382, 10.398, 5.699], [2.355, 1.893, 7.961], [0.09, 8.808, 11.548], [3.808, 2.375, 10.239], [6.339, 3.656, 10.63], [8.192, 1.866, 5.905], [3.438, 1.759, 11.755], [2.261, 3.598, 5.976], [1.575, 7.0, 9.309], [8.988, 4.465, 5.75], [0.61, 6.161, 10.32], [0.07, 6.159, 15.251], [3.925, 2.511, 23.33], [9.453, 3.102, 14.338], [2.636, 4.264, 23.7], [8.107, 6.036, 19.581], [1.26, 4.262, 22.23], [0.138, 9.513, 21.933], [7.918, 6.006, 21.739], [7.912, 9.508, 21.738], [0.886, 4.926, 16.071], [3.922, 9.511, 23.33], [6.886, 9.54, 18.033], [5.391, 6.012, 21.932], [5.076, 7.761, 23.751], [3.988, 4.32, 19.656], [2.664, 9.511, 21.747], [5.664, 0.771, 17.985], [6.735, 2.63, 18.054], [2.993, 5.464, 16.285], [3.268, 6.956, 15.095], [7.882, 7.76, 23.691], [4.593, 4.172, 16.331], [6.712, 4.264, 20.13], [1.259, 7.764, 22.231], [5.614, 0.838, 16.04], [2.631, 0.761, 23.701], [0.15, 7.814, 18.184], [1.442, 7.718, 20.062], [3.928, 6.011, 23.328], [6.732, 0.786, 20.06], [6.511, 4.262, 22.225], [3.998, 7.715, 19.947], [10.322, 7.764, 23.755], [5.078, 4.261, 23.752], [2.634, 7.764, 23.703], [4.144, 6.161, 17.885], [1.453, 4.354, 20.103], [9.17, 9.511, 23.322], [2.668, 6.015, 21.746], [0.14, 2.513, 21.934], [5.386, 9.513, 21.935], [1.811, 0.746, 20.005], [9.172, 2.512, 23.323], [2.79, 9.358, 19.619], [7.981, 2.552, 19.631], [5.074, 0.762, 23.754], [2.662, 2.651, 19.597], [7.881, 0.764, 23.687], [10.321, 0.762, 23.751], [5.446, 4.28, 18.214], [9.246, 7.833, 19.782], [7.884, 4.264, 23.7], [6.701, 5.907, 18.135], [6.504, 0.763, 22.222], [7.914, 2.52, 21.739], [8.224, 9.608, 19.487], [0.143, 6.014, 21.938], [10.325, 4.26, 23.753], [9.505, 6.091, 18.079], [1.257, 0.762, 22.229], [9.172, 6.01, 23.325], [9.268, 1.015, 19.365], [2.952, 4.48, 14.292], [6.506, 7.763, 22.221], [9.559, 9.476, 17.9], [2.893, 6.057, 19.637], [6.784, 7.746, 20.108], [9.152, 3.549, 16.972], [2.666, 2.509, 21.748], [2.725, 6.411, 13.261], [5.388, 2.513, 21.934], [0.145, 4.411, 18.166], [4.377, 2.174, 12.964], [4.347, 9.798, 18.481], [1.63, 9.321, 18.019], [10.114, 3.655, 11.787], [0.458, 10.256, 14.499], [1.317, 2.703, 18.102], [8.415, 4.418, 12.745], [6.75, 0.593, 14.463], [4.197, 2.075, 18.519], [9.251, 4.145, 19.66], [3.028, 8.028, 12.116], [5.517, 7.85, 18.424], [7.137, 3.897, 14.867], [1.199, 2.998, 14.582], [0.448, 0.645, 17.936], [0.752, 1.144, 15.853], [5.094, 3.88, 13.998], [1.649, 5.973, 18.05], [6.97, 7.88, 14.856]]}, "structure_after_r2SCAN": {"cell_angstrom": [10.5, 10.5, 29.0], "elements": "O O O O O O O O Si O Si O O O Si O Si O O Si O Si O O Si Si Si O O O Si O O O Si O Si O O O Si O O O O O O O O Si Si Si Si O Si O O O O Si O O Si O Si O Si O O O Si Si Hf O O Hf Hf O O O O Hf O O O O O Hf O Hf O O O O Hf O O Hf O Hf O Hf O O O O O O Hf O O O O Hf Hf Hf O Hf O O Hf O O O Hf O Hf O O O Hf Hf O O Hf O Hf O O O Hf O Hf O O O O Hg O Yb Hg O O O Yb O Hg Yb O Yb O Hg", "tags": "001010101101101100101000000111100101010101101000101000101111001110101011212122221212212111121121211212122211222212112122112122122122112111121211111111111111111111", "positions_angstrom": [[5.346, 7.885, 5.564], [6.791, 5.822, 5.965], [7.504, -0.412, 12.842], [0.037, 2.566, 6.78], [0.062, 7.809, 16.042], [3.437, 4.273, 8.199], [0.809, 6.558, 13.78], [1.665, 0.792, 5.812], [2.866, 9.214, 10.906], [6.215, 2.485, 9.447], [1.586, 2.216, 6.574], [7.694, 4.47, 10.27], [6.481, 10.286, 10.253], [2.336, 8.826, 7.311], [7.084, 1.121, 9.439], [1.494, 3.359, 9.698], [7.77, 0.373, 6.413], [4.191, 5.452, 5.941], [6.506, 3.316, 12.135], [1.474, 7.513, 7.787], [5.319, 4.969, 10.438], [8.383, 5.905, 6.234], [7.542, 0.557, 8.008], [5.347, 9.317, 7.761], [9.937, 8.491, 6.024], [5.214, 8.133, 8.875], [2.143, 9.734, 5.95], [1.556, 5.256, 11.357], [4.752, 6.053, 12.634], [3.805, 8.726, 9.641], [7.797, -0.169, 11.275], [5.153, 6.782, 7.96], [8.458, 3.424, 8.1], [1.953, 2.511, 12.086], [2.932, 2.97, 9.014], [3.323, 0.178, 11.474], [5.375, 6.476, 6.363], [7.294, 6.248, 12.114], [8.534, 5.994, 7.859], [1.222, 9.444, 10.643], [9.028, 3.075, 6.602], [9.051, 5.817, 14.918], [10.02, 5.21, 9.565], [8.937, 9.77, 6.114], [10.298, 7.231, 11.184], [9.098, 7.178, 5.488], [3.725, 9.862, 5.508], [1.899, 6.135, 7.007], [8.988, 9.356, 10.798], [8.52, 4.809, 8.97], [5.772, 6.284, 11.373], [2.922, 4.879, 6.768], [5.168, 9.394, 6.132], [10.449, 7.977, 7.479], [8.605, 4.165, 15.426], [0.84, 8.941, 5.245], [5.918, 7.512, 10.264], [-0.315, 9.068, 13.021], [8.244, 1.303, 10.631], [1.087, 3.613, 11.236], [6.382, 10.398, 5.699], [2.355, 1.893, 7.961], [-0.084, 8.832, 11.394], [3.828, 2.437, 10.266], [6.262, 3.665, 10.583], [8.192, 1.866, 5.905], [3.406, 1.769, 11.757], [2.261, 3.598, 5.976], [1.557, 6.998, 9.319], [8.988, 4.465, 5.75], [0.596, 6.144, 10.313], [0.103, 6.432, 15.223], [3.846, 2.859, 23.285], [9.41, 3.276, 14.306], [2.556, 4.612, 23.655], [8.051, 6.414, 19.561], [1.18, 4.611, 22.185], [0.058, 9.862, 21.889], [7.838, 6.354, 21.695], [7.832, 9.856, 21.694], [0.882, 5.193, 16.01], [3.842, 9.859, 23.286], [6.793, 9.875, 17.948], [5.311, 6.36, 21.887], [4.996, 8.109, 23.706], [3.874, 4.664, 19.591], [2.584, 9.86, 21.703], [5.576, 1.094, 17.995], [6.632, 2.958, 18.022], [2.979, 5.745, 16.349], [3.258, 7.133, 15.026], [7.802, 8.108, 23.647], [4.522, 4.426, 16.338], [6.601, 4.596, 20.069], [1.179, 8.112, 22.187], [5.587, 1.309, 15.972], [2.551, 1.11, 23.657], [0.074, 8.151, 18.196], [1.361, 8.051, 20.005], [3.848, 6.359, 23.283], [6.628, 1.096, 19.974], [6.431, 4.611, 22.18], [3.913, 8.061, 19.901], [10.243, 8.112, 23.71], [4.998, 4.61, 23.708], [2.554, 8.112, 23.658], [4.108, 6.488, 17.85], [1.348, 4.698, 20.038], [9.091, 9.859, 23.278], [2.588, 6.363, 21.702], [0.06, 2.862, 21.889], [5.307, 9.862, 21.89], [1.72, 1.081, 19.921], [9.092, 2.861, 23.279], [2.713, 9.702, 19.586], [7.876, 2.871, 19.619], [4.994, 1.111, 23.71], [2.576, 2.993, 19.572], [7.801, 1.112, 23.643], [10.241, 1.11, 23.707], [5.422, 4.643, 18.28], [9.177, 8.183, 19.739], [7.804, 4.613, 23.656], [6.656, 6.264, 18.107], [6.424, 1.111, 22.178], [7.834, 2.868, 21.695], [8.11, 9.936, 19.445], [0.063, 6.362, 21.894], [10.245, 4.609, 23.709], [9.476, 6.43, 18.066], [1.177, 1.111, 22.185], [9.092, 6.358, 23.281], [9.146, 1.336, 19.317], [2.925, 4.604, 14.245], [6.426, 8.111, 22.177], [9.486, 9.796, 17.855], [2.803, 6.417, 19.625], [6.732, 8.114, 20.056], [9.121, 3.894, 16.908], [2.586, 2.857, 21.703], [2.751, 6.488, 13.249], [5.308, 2.862, 21.89], [0.08, 4.748, 18.187], [4.313, 2.143, 13.009], [4.26, 10.129, 18.428], [1.548, 9.637, 17.993], [10.082, 3.566, 11.672], [0.435, 10.295, 14.501], [1.266, 3.041, 18.016], [8.388, 4.214, 12.654], [6.315, 0.52, 14.268], [4.125, 2.343, 18.577], [9.142, 4.462, 19.592], [2.869, 8.082, 12.058], [5.428, 8.192, 18.429], [7.108, 4.125, 14.775], [1.34, 3.099, 14.767], [0.368, 0.966, 17.976], [0.926, 1.219, 15.798], [5.019, 3.766, 14.239], [1.604, 6.308, 17.985], [8.571, 7.666, 13.399]]}, "run_times": ["melt and quench of 2 cells with the learned potential PET-MAD, 64 runs (162 atoms): 2,066 to 5,110 s each on 4 vCPUs (AMD EPYC, Intel Xeon).", "r²SCAN relaxation in VASP, 114 runs (162 atoms): 1,235 to 19,064 s each on 16 vCPUs (AMD EPYC, Intel Xeon).", "HSE06 single point in VASP, 3 runs (162 atoms): 1,603 to 1,974 s each on 16 vCPUs (AMD EPYC)."]}